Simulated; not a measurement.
{"formula": "ZnS", "space_group": "F-43m", "property": "a dopant's or impurity's charge states, levels and formation energy", "of": {"defect": "Sn on Zn's site"}, "series": ["Guests on Zn's site in ZnS (F-43m)", "Sn on Zn's site in different crystals"], "results": {"r²SCAN": {"method": {"name": "r²SCAN supercell at one k-point, searched from several starting structures in PBEsol, corrected for its size, and set against HSE06's band edges, with the energies of the states that are stable or nearly so from a larger supercell of 128 atoms", "program": "VASP 6.6.1 for the supercells and the alignment of the band edges, and our DFT code for the host's permittivities, gap in HSE06 and competing phases, with our own scripts for the search, the relaxations and the size correction", "known_error": "As it's run here, against 16 measured levels of s and p elements on a site (12 in Si or Ge), this method was 0.09 eV off on average, or 7% of the gap (34% at worst), where guessing mid-gap is 31% off. That passed our mark. It gave no value for 2 more. The tests of the method as it's run here weren't blind: the calculation, and our rules for which values count, were refined after results on those cases had been seen, though nothing was fitted to them. Formation energies were checked only for 8 interstitial 3d metals in Si, and were 0.43 eV (16%) from measured ones on average, and mostly too low.", "formation_energies": "They are VASP's, all shifted by under 0.01 eV, which is our DFT code's difference from it on single points at a charge of +1, each with its own elements. That is because VASP's PAW files here are lighter."}, "values": {"host_band_gap_in_HSE06_eV": 3.38, "stable_charges": [2, 1, 0], "transition_levels": [{"charges": "+2/+1", "above_valence_band_eV": 1.49, "below_conduction_band_eV": 1.89}, {"charges": "+1/0", "above_valence_band_eV": 1.85, "below_conduction_band_eV": 1.52}], "formation_energy_with_fermi_level_at_valence_band_top_eV": {"+2": -1.53, "+1": -0.04, "0": 1.81, "-1": 5.51, "-2": 9.09}, "formation_energy_with_fermi_level_in_mid_gap_eV": 1.64, "growth_for_these_energies": {"favours_the_defect": "most", "chemical_potentials_from_elements_at_0_K_eV": {"Sn": -0.47, "Zn": -1.47}, "in_equilibrium_with": ["solid SnS from the Materials Project"]}, "unpaired_electrons": {"+2": 0, "+1": 1, "0": 0}, "capture_of_a_carrier": {"charge_before": 0, "captures": "hole", "zero_phonon_line_eV": 1.85, "relaxation_energy_eV": 0.65, "mean_phonon_energy_meV": 28, "huang_rhys_factor": 22.8, "classical_barrier_to_nonradiative_capture_eV": 0.56, "emission_peak_if_radiative_eV": 1.21, "emission_width_at_300_K_eV": 0.45}}, "bader_charges": {"method": "Bader's partition of r²SCAN's density in our DFT code, on VASP's structures and spins, in units of e. They are usually much smaller than formal charges.", "by_the_cell's_charge": {"+2": {"guest": 1.66, "atom_that_it_replaces": 0.97, "nearest_neighbours": [{"element": "S", "count": 4, "mean_charge": -0.89, "in_the_perfect_crystal": -0.97}]}, "+1": {"guest": 1.29, "atom_that_it_replaces": 0.97, "nearest_neighbours": [{"element": "S", "count": 4, "mean_charge": -0.92, "in_the_perfect_crystal": -0.97}]}, "0": {"guest": 1.05, "atom_that_it_replaces": 0.97, "nearest_neighbours": [{"element": "S", "count": 4, "mean_charge": -0.99, "in_the_perfect_crystal": -0.97}]}}}, "second_code": {"method": "Our DFT code repeated the stable states in r²SCAN as single points on VASP's structures and spins, with its own PAW files and its own energies of the elements. It then searched each for a lower electronic state, with the spin free and the atoms held. The structures, the band edges, any change in a larger supercell and any hydrogen-like estimate are taken from the first calculation, so those aren't checked.", "levels_above_valence_band": {"(+2/+1)": {"VASP_eV": 1.49, "dft_eV": 1.5, "difference_as_percent_of_the_gap": 0.6}, "(+1/0)": {"VASP_eV": 1.85, "dft_eV": 1.86, "difference_as_percent_of_the_gap": 0.1}}, "formation_energy_from_the_elements_in_mid_gap": {"VASP_eV": 2.63, "dft_eV": 2.64, "difference_as_percent": 0.1}, "search_by_charge": {"+2": "It found no state more than 0.05 eV lower.", "+1": "It found no state more than 0.05 eV lower.", "0": "It found no state more than 0.05 eV lower."}}, "g0w0": {"method": "Our DFT code ran G₀W₀ from r²SCAN, without spin–orbit coupling, on the host's own cell, with a k-mesh of 4×4×4, and on the defect's closed shells, with the supercell's 54 sites and one k-point. A closed shell's quasiparticle gives the level with the atoms held, and our own code corrects that for the cell's size, taking its charge as a point. VASP's energy of the relaxation that follows is added where an electron leaves, and subtracted where one arrives. A level that takes several electrons at once is the mean of its steps. These levels weren't converged in the cell's size or checked against measurements, and a d or f level can depend strongly on the functional from which G₀W₀ starts.", "host's_gap_eV": 3.76, "levels": {"(+2/+1)": {"r²SCAN's_level_as_percent_of_HSE06's_gap": 44, "G₀W₀'s_level_above_its_valence_band_eV": 1.73, "as_percent_of_its_gap": 46, "steps": [{"from_charge": 2, "to_charge": 1, "G₀W₀'s_level_with_the_atoms_held_eV": 2.6, "r²SCAN's_relaxation_energy_eV": 0.82, "change_in_a_larger_supercell_eV": -0.05}]}, "(+1/0)": {"r²SCAN's_level_as_percent_of_HSE06's_gap": 55, "G₀W₀'s_level_above_its_valence_band_eV": 2.04, "as_percent_of_its_gap": 54, "steps": [{"from_charge": 0, "to_charge": 1, "G₀W₀'s_level_with_the_atoms_held_eV": 1.41, "r²SCAN's_relaxation_energy_eV": 0.65, "change_in_a_larger_supercell_eV": -0.01}]}}}}, "HSE06": {"method": {"name": "HSE06 supercell at one k-point, with the atoms relaxed from where r²SCAN left them after a search in PBEsol, and corrected for its size, with r²SCAN's changes of energy in a larger supercell of 128 atoms", "program": "Our DFT code, after the semilocal runs in VASP 6.6.1, with our own scripts for the search, the relaxations and the size correction", "known_error": "As it's run here, against 18 measured levels of s and p elements on a site (13 in Si or Ge), this method was 0.08 eV off on average, or 9% of the gap (36% at worst), and mostly too high, where guessing mid-gap is 32% off. That passed our mark. The tests of the method as it's run here weren't blind: the calculation, and our rules for which values count, were refined after results on those cases had been seen, though nothing was fitted to them."}, "values": {"host_band_gap_eV": 3.38, "stable_charges": [2, 1, 0], "transition_levels": [{"charges": "+2/+1", "above_valence_band_eV": 1.61, "below_conduction_band_eV": 1.77}, {"charges": "+1/0", "above_valence_band_eV": 1.85, "below_conduction_band_eV": 1.53}], "capture_of_a_carrier": {"charge_before": 2, "captures": "electron", "zero_phonon_line_eV": 1.77, "relaxation_energy_eV": 0.67, "mean_phonon_energy_meV": 40, "huang_rhys_factor": 16.7, "classical_barrier_to_nonradiative_capture_eV": 0.44, "emission_peak_if_radiative_eV": 1.09, "emission_width_at_300_K_eV": 0.48}}}, "DD-RSH-CAM": {"method": {"name": "DD-RSH-CAM supercell at one k-point, with the atoms relaxed from where r²SCAN left them after a search in PBEsol, and corrected for its size, with r²SCAN's changes of energy in a larger supercell of 128 atoms", "program": "Our DFT code, after the semilocal runs in VASP 6.6.1, with our own scripts for the search, the relaxations and the size correction", "known_error": "As it's run here, against 16 measured levels of s and p elements on a site (13 in Si or Ge), this method was 0.10 eV off on average, or 10% of the gap (42% at worst), and mostly too high, where guessing mid-gap is 31% off. That passed our mark. It gave no value for 2 more. The tests of the method as it's run here weren't blind: the calculation, and our rules for which values count, were refined after results on those cases had been seen, though nothing was fitted to them."}, "values": {"host_band_gap_eV": 4.09, "stable_charges": [2, 1, 0], "transition_levels": [{"charges": "+2/+1", "above_valence_band_eV": 2.14, "below_conduction_band_eV": 1.95}, {"charges": "+1/0", "above_valence_band_eV": 2.3, "below_conduction_band_eV": 1.8}], "capture_of_a_carrier": {"charge_before": 1, "captures": "hole", "zero_phonon_line_eV": 2.14, "relaxation_energy_eV": 0.71, "mean_phonon_energy_meV": 37, "huang_rhys_factor": 19.1, "classical_barrier_to_nonradiative_capture_eV": 0.73, "emission_peak_if_radiative_eV": 1.44, "emission_width_at_300_K_eV": 0.49}}}}, "agreement": "The functionals r²SCAN, HSE06 and DD-RSH-CAM agree that this defect can turn positive (a donor level), and that it is stable at a charge of +2, +1 and 0. A level counts here however deep it is, and needn't dope the crystal. Of the levels that can be compared, (+2/+1) differs most: r²SCAN, HSE06 and DD-RSH-CAM put it 44%, 48% and 52% of the way up their gaps, and differ by 8% of the gap. These results aren't independent: the hybrids start from r²SCAN's structures and spins, or from each other's, and try no other charge, and r²SCAN takes HSE06's band edges.", "formation_energy_from_the_elements_in_mid_gap": {"about": "The guest comes from its element at 0 K, and any atom that it replaces returns to its own, so no compound limits their chemical potentials. The Fermi level is in the middle of HSE06's gap, and each method has its own lowest charge there. The elements have r²SCAN's structures and magnetic orders in each method, but for weak moments and moves worth under 0.05 eV, and any change that r²SCAN found in a larger supercell is added in each. Unless it's noted otherwise, the r²SCAN and rev-vdW-DF2 values are VASP's, shifted by our DFT code's difference from it on single points in r²SCAN. The HSE06 value comes from the same code and supercells as its levels, with no dispersion forces. The rev-vdW-DF2 value comes from single points in VASP on r²SCAN's structures and spins, at each charge within 0.5 eV of the lowest in r²SCAN. HSE06's and rev-vdW-DF2's formation energies haven't been checked against measurements. The charge in mid-gap is +1 in r²SCAN, +1 in HSE06, 0 in rev-vdW-DF2.", "r²SCAN": {"program": "VASP, shifted towards our DFT code", "charge": 1, "energy_eV": 2.64}, "HSE06": {"program": "our DFT code", "charge": 1, "energy_eV": 2.81, "by_charge_with_fermi_level_at_valence_band_top_eV": {"+2": -0.5, "+1": 1.12, "0": 2.97}}, "rev-vdW-DF2": {"program": "VASP, shifted towards our DFT code", "charge": 0, "energy_eV": 2.37}, "agreement": {"on_the_sign": "they agree", "spread_eV": 0.44, "spread_as_percent_of_the_mean_size": 17}}, "explaining_quantities": {"about": "These are for the first supercell, and the charges that came out stable, except those whose energy is only an estimate. Each functional relaxes from the last one's structure, and stops once it's predicted to gain under 8 meV more (16 in r²SCAN, after its first step), so distances may be a few hundredths of an Å off its own minimum, or still the last one's. One k-point can split bonds that should be equal, by as much as 6% for a soft centre in a narrow gap, and so a splitting of that size doesn't show a real distortion. A guest's move off its site may be false too. Orbitals are Kohn–Sham ones at the supercell's one k-point, which misses the band edges, and count from that functional's own valence-band top with no correction for the cell's charge, so they aren't transition levels. The nearest atoms needn't all be bonded.", "host_band_edges_on_r²SCAN's_structure_with_the_mean_potentials_aligned": {"r²SCAN": {"valence_band_top_eV": 0.0, "conduction_band_bottom_eV": 2.7}, "HSE06": {"valence_band_top_eV": -0.45, "conduction_band_bottom_eV": 2.92}}, "host_static_permittivity_in_r²SCAN_principal_values": [8.5, 8.5, 8.5], "r²SCAN": {"moments_and_shares": "within VASP's atomic spheres", "nearest_atoms_of_the_replaced_atom_Å": {"S": [2.33, 2.33, 2.34, 2.34]}, "by_charge": {"+2": {"nearest_atoms_Å": {"S": [2.39, 2.39, 2.4, 2.41]}, "guest_off_its_site_Å": 0.03, "largest_move_of_a_host_atom_Å": 0.12, "the_cell's_moment_μB": 0, "highest_filled_orbital": {"eV": -0.18, "percent_on_the_guest": 0}, "lowest_empty_orbital": {"eV": 2.14, "percent_on_the_guest": 34}}, "+1": {"no_atom_moved_in_this_functional": true, "nearest_atoms_Å": {"S": [2.55, 2.56, 2.56, 2.56]}, "guest_off_its_site_Å": 0.03, "largest_move_of_a_host_atom_Å": 0.24, "the_cell's_moment_μB": 1, "moment_on_the_guest_μB": 0.2, "highest_filled_orbital": {"eV": 1.29, "percent_on_the_guest": 32}, "lowest_empty_orbital": {"eV": 1.89, "percent_on_the_guest": 33}}, "0": {"no_atom_moved_in_this_functional": true, "nearest_atoms_Å": {"S": [2.63, 2.64, 2.65, 2.73]}, "guest_off_its_site_Å": 0.59, "largest_move_of_a_host_atom_Å": 0.48, "the_cell's_moment_μB": 0, "highest_filled_orbital": {"eV": 1.26, "percent_on_the_guest": 31}, "lowest_empty_orbital": {"eV": 3.35, "percent_on_the_guest": 31}}}}, "HSE06": {"moments_and_shares": "Hirshfeld's and Voronoi's, in our DFT code", "nearest_atoms_of_the_replaced_atom_Å": {"S": [2.33, 2.33, 2.34, 2.34]}, "by_charge": {"+2": {"nearest_atoms_Å": {"S": [2.41, 2.41, 2.41, 2.41]}, "guest_off_its_site_Å": 0.02, "largest_move_of_a_host_atom_Å": 0.12, "the_cell's_moment_μB": 0, "highest_filled_orbital": {"eV": -0.22, "percent_on_the_guest": 0}, "lowest_empty_orbital": {"eV": 2.83, "percent_on_the_guest": 26}}, "+1": {"nearest_atoms_Å": {"S": [2.53, 2.53, 2.54, 2.54]}, "guest_off_its_site_Å": 0.04, "largest_move_of_a_host_atom_Å": 0.23, "the_cell's_moment_μB": 1, "moment_on_the_guest_μB": 0.24, "highest_filled_orbital": {"eV": 1.64, "percent_on_the_guest": 26}, "lowest_empty_orbital": {"eV": 2.68, "percent_on_the_guest": 26}}, "0": {"nearest_atoms_Å": {"S": [2.59, 2.63, 2.63, 2.67]}, "guest_off_its_site_Å": 0.61, "largest_move_of_a_host_atom_Å": 0.45, "the_cell's_moment_μB": 0, "highest_filled_orbital": {"eV": 1.51, "percent_on_the_guest": 27}, "lowest_empty_orbital": {"eV": 4.08, "percent_on_the_guest": 22}}}}, "DD-RSH-CAM": {"moments_and_shares": "Hirshfeld's and Voronoi's, in our DFT code", "nearest_atoms_of_the_replaced_atom_Å": {"S": [2.33, 2.33, 2.34, 2.34]}, "by_charge": {"+2": {"nearest_atoms_Å": {"S": [2.37, 2.39, 2.39, 2.4]}, "guest_off_its_site_Å": 0.01, "largest_move_of_a_host_atom_Å": 0.12, "the_cell's_moment_μB": 0, "highest_filled_orbital": {"eV": -0.23, "percent_on_the_guest": 0}, "lowest_empty_orbital": {"eV": 3.64, "percent_on_the_guest": 26}}, "+1": {"nearest_atoms_Å": {"S": [2.5, 2.51, 2.53, 2.53]}, "guest_off_its_site_Å": 0.07, "largest_move_of_a_host_atom_Å": 0.23, "the_cell's_moment_μB": 1, "moment_on_the_guest_μB": 0.25, "highest_filled_orbital": {"eV": 1.92, "percent_on_the_guest": 27}, "lowest_empty_orbital": {"eV": 3.48, "percent_on_the_guest": 27}}, "0": {"nearest_atoms_Å": {"S": [2.6, 2.62, 2.62, 2.69]}, "guest_off_its_site_Å": 0.71, "largest_move_of_a_host_atom_Å": 0.46, "the_cell's_moment_μB": 0, "highest_filled_orbital": {"eV": 1.62, "percent_on_the_guest": 28}, "lowest_empty_orbital": {"eV": 4.74, "percent_on_the_guest": 24}}}}}, "structure": {"host": {"relaxed_in": "r²SCAN", "relaxed_by": "our DFT code", "cell": {"a": 5.39}, "sites": [["Zn", "4a", 0, 0, 0], ["S", "4c", 0.25, 0.25, 0.25]], "starting_structure": "a measured one from the Crystallography Open Database"}, "defect_in_r²SCAN": {"supercell_vectors_Å": [[-8.085, 0.0, 8.085], [0.0, 8.085, 8.085], [-8.085, 8.085, 0.0]], "the_16_nearest_atoms_from_the_guest_by_charge_Å": {"+2": [["S", 1.39, 1.35, 1.4], ["S", -1.39, 1.36, -1.4], ["S", 1.37, -1.41, -1.37], ["S", -1.37, -1.41, 1.39], ["Zn", 0.06, 2.74, -2.76], ["Zn", -2.77, 2.74, 0.07], ["Zn", -0.06, 2.74, 2.77], ["Zn", 2.77, 2.74, -0.06], ["Zn", 2.76, 0.04, -2.76], ["Zn", -2.76, 0.04, 2.76], ["Zn", 2.75, -2.77, 0.07], ["Zn", -0.07, -2.78, -2.75], ["Zn", 2.76, -0.09, 2.76], ["Zn", -2.76, -0.09, -2.76], ["Zn", -2.75, -2.78, -0.06], ["Zn", 0.07, -2.78, 2.76]], "+1": [["S", 1.46, 1.51, 1.46], ["S", 1.47, -1.45, -1.51], ["S", -1.47, 1.49, -1.47], ["S", -1.51, -1.45, 1.47], ["Zn", 0.01, -2.72, 2.73], ["Zn", 2.73, -2.72, 0.01], ["Zn", 2.73, -0.01, 2.72], ["Zn", -0.05, -2.72, -2.76], ["Zn", -2.76, -2.72, -0.05], ["Zn", -2.75, -0.01, -2.75], ["Zn", -2.77, 0.06, 2.74], ["Zn", 2.74, 0.06, -2.77], ["Zn", -0.05, 2.78, 2.74], ["Zn", 2.74, 2.78, -0.05], ["Zn", -2.76, 2.77, 0.03], ["Zn", 0.03, 2.77, -2.76]], "0": [["S", 1.21, 2.0, 1.21], ["S", -2.0, -1.15, 1.3], ["S", 1.31, -1.15, -2.0], ["S", -1.54, 1.63, -1.55], ["Zn", -0.37, -2.33, 2.45], ["Zn", 2.46, -2.34, -0.37], ["Zn", 2.43, 0.45, 2.43], ["S", 1.01, -3.58, 1.01], ["Zn", -0.32, -2.34, -3.08], ["Zn", -3.09, -2.34, -0.32], ["S", 1.01, -0.92, 3.71], ["S", 3.71, -0.92, 1.01], ["Zn", -3.11, 0.46, 2.46], ["Zn", 2.46, 0.47, -3.11], ["Zn", -0.35, 3.16, 2.43], ["Zn", 2.43, 3.17, -0.35]]}}}, "notes": {"on all the methods": ["Charges from +2 to −4 were calculated, in a supercell of 54 atoms whose images lie 11.4 Å apart. There, at one mean-value k-point, away from Γ, VASP relaxed 72 defect structures with PBEsol, and then, with r²SCAN, the best at each charge that the defect held. A relaxation stops, often at its first step in the second functional, once it is predicted to gain under 4 meV more in the first or 8 meV in the second (16 after its first step), and that gain is counted. One that runs out of steps may have up to 50 meV left. The size correction (after Kumagai and Oba) uses a static permittivity of 8.5. Of the structures in PBEsol, 32 began from random distortions, at charges of +2, +1, 0 and −1. Where PBEsol left other forms near the best there, the lowest few were relaxed in r²SCAN too. Last, twelve in PBEsol began from the best structure of a nearby charge. That stage found no clearly lower state that is counted.", "At a charge of −4 at least one starting structure didn't settle, or moved atoms too far out for this cell, and is left out.", "Only the nearest neighbours are listed, so longer bonds may be left out.", "Every value leaves out spin–orbit coupling, which in r²SCAN narrows the host's gap by 0.02 eV (1%).", "The host was relaxed with its symmetry kept. On a coarser k-mesh that both codes took, VASP's gap with the supercell's PAW files differs from our DFT code's in HSE06 by −0.023 eV (−0.7%), and in DD-RSH-CAM by −0.018 eV (−0.4%).", "DD-RSH-CAM's share of exact exchange comes from the electronic permittivity in r²SCAN, and wasn't made self-consistent. Fitted to the screening in the random-phase approximation on r²SCAN's bands, its inverse range is 1.30 Å⁻¹.", "The search can still miss a lower structure. In 91 settled defects of a random sample, twelve further random starting structures at each charge that they held lowered the least energy at some Fermi level by over 0.1 eV in 11, in r²SCAN's first supercell. The median of those falls was 0.4 eV (17% of the gap), and the largest 1.9 eV. Counting unstable charges too, 27 of 424 states fell by over 0.1 eV. This record's values include no such further random structures.", "To scale any error here, 0.1 eV is 3% of this crystal's gap in HSE06. The tests and other runs of ours that the methods' notes cite mostly used earlier builds of the programs."], "on r²SCAN": ["Aligned by the mean electrostatic potential, HSE06's valence-band top lies 0.45 eV below r²SCAN's, and its conduction-band bottom 0.22 eV above r²SCAN's, whose gap is 2.70 eV with the supercell's settings. Unless it is said below, a deep level stays put while those edges move, so its depth changes by that edge's shift.", "With r²SCAN, VASP also relaxed the states that are stable or nearly so in a larger supercell, of 128 atoms whose images lie 15.2 Å apart, and corrected them likewise. That changed their energies by +0.01 eV at +2, −0.04 eV at +1 and −0.05 eV at 0. The results include those changes, while the structures and the relaxation that follows a capture are the first cell's. Any other charge takes the change of the nearest one that was repeated. Counting from the valence-band top, the first cell alone gave (+2/+1) at 1.54 eV; (+1/0) at 1.87 eV.", "No negative state was found to be stable in the gap (though the crossing (0/−1) lies only 0.32 eV inside the conduction band).", "At a charge of +2, it has 4 S at 2.40 Å, where Zn had 4 S at 2.33 Å. At a charge of +1, with one unpaired electron and 92% of the atoms' spin on one Sn and four S, it has 4 S at 2.56 Å, where Zn had 4 S at 2.33 Å. At a charge of 0, it has 4 S at 2.63 to 2.73 Å, where Zn had 4 S at 2.33 Å, and lies 0.6 Å off the site.", "At a charge of −2 it or the atoms near it can rearrange, but the best such structure that was found misses being stable by 0.53 eV where it comes nearest: it has 4 S at 2.54 to 2.88 Å and 2 Zn at 2.62 Å, where Zn had 4 S at 2.33 Å, and lies 0.9 Å off the site, and one S atom has moved 1.1 Å away from the defect's site.", "At a charge of 0 the defect can capture a hole from the valence-band top, which frees 1.85 eV. The atoms then move, by 7.4 amu^½ Å in mass-weighted distance, and give 0.65 eV to phonons, so the emission peaks at 1.21 eV. Of that relaxation, 0.12 eV is the correction for the cell's size, mostly for the ions' polarisation beyond it. The motion and its forces are only those within the cell. By the forces that set off that motion, the phonons' mean energy is 28 meV, and so the Huang–Rhys factor is 23. That makes the band 0.32 eV wide at half its height in the cold, and 0.45 eV at 300 K. The two states' parabolas cross 0.56 eV up, which is the classical barrier to capture without light. Any error in HSE06's gap passes into these energies. Stiff modes rule the phonons' mean energy, so the Huang–Rhys factor is a lower bound. In our tests of an earlier version of this method in GaN, emission peaks were 0.15 to 0.9 eV too low, or 4 to 26% of its gap.", "With the Fermi level at the valence-band top, the formation energy is 13.53 eV at a charge of −3 and 17.88 eV at −4. By these runs those charges are never stable, and in a larger cell the defect may not keep them.", "With the Fermi level less than 0.76 eV above the valence-band top its energy is below zero, so it would form until it had pushed the Fermi level back.", "HSE06 often makes so wide a gap too narrow, by a few tenths of an eV or, in the widest, by over 2 eV, so levels may lie further from one edge or both than is given, and one just inside the true gap may be missed. The edges' error also passes into the formation energies of charged states, and of those with a shallow or localised carrier.", "The chemical potentials rest on energies at 0 K in r²SCAN, by our DFT code, of the elements, the host and any competing phases, each relaxed within its symmetry and searched for lower magnetic states in small cells. Those phases were picked from lists of known and predicted crystals by earlier calculations and learned potentials' estimates, so one may have been missed. Unmeasured cells that seem to be only the host with a little of the guest weren't counted.", "The formation energy depends only on the difference between the two chemical potentials, and other pairs may give the same."], "on HSE06": ["Our DFT code then relaxed the perfect cell and seven of the defect's structures in HSE06, on the same lattice. The perfect cell's atoms hardly moved. The valence-band top is the perfect cell's highest level, moved by HSE06's step from its k-point to the true top, and the gap of 3.4 eV is HSE06's by our DFT code.", "At each structure's end our DFT code searched for a lower electronic state, with the net spin free. The atoms were held in that search, so it can miss a state that is lower only once they have moved. For the states that count it found none more than 0.03 eV lower.", "With r²SCAN, VASP also relaxed the states that are stable or nearly so in a larger supercell, of 128 atoms whose images lie 15.2 Å apart, and corrected them likewise. That changed their energies by +0.01 eV at +2, −0.04 eV at +1 and −0.05 eV at 0. HSE06 wasn't run in that cell, and its energies at those charges are given the same changes. Any other charge takes the change of the nearest one that was repeated.", "As the Fermi level rises through the gap, the defect's charge goes from +2 to +1, then 0. (+2/+1) lies 1.61 eV above the valence-band top and 1.77 eV below the conduction-band bottom. (+1/0) lies 1.85 eV above the valence-band top and 1.53 eV below the conduction-band bottom. No negative state was found to be stable in the gap (though the crossing (0/−1) lies only 0.34 eV inside the conduction band).", "Counting from the valence-band top, the study from r²SCAN's energies, in the same gap, has (+2/+1) at 1.49 eV; (+1/0) at 1.85 eV.", "At a charge of +2, it has 4 S at 2.41 Å, where Zn had 4 S at 2.33 Å. At a charge of +1, with one unpaired electron and 85% of the atoms' spin on one Sn and four S, it has 4 S at 2.54 Å, where Zn had 4 S at 2.33 Å. At a charge of 0, it has 4 S at 2.59 to 2.67 Å, where Zn had 4 S at 2.33 Å, and lies 0.6 Å off the site.", "At a charge of −2 it can rearrange, but the best such structure that was found misses being stable by 0.63 eV where it comes nearest: it has 4 S at 2.54 to 2.90 Å and 2 Zn at 2.63 Å, where Zn had 4 S at 2.33 Å, and lies 0.9 Å off the site, and one S atom has moved 1.1 Å away from the defect's site.", "The defect's own relaxation in HSE06 gained 0.00 eV at +2, 0.01 eV at +1, 0.01 eV at 0, 0.01 eV at −1, 0.01 eV at −2, 0.03 eV at −3 and 0.03 eV at −4.", "At a charge of +2 the defect can capture an electron from the conduction-band bottom, which frees 1.77 eV. The atoms then move, by 2.1 amu^½ Å in mass-weighted distance, and give 0.67 eV to phonons, so the emission peaks at 1.09 eV. Of that relaxation, 0.12 eV is the correction for the cell's size, mostly for the ions' polarisation beyond it. The motion and its forces are only those within the cell. By the forces that set off that motion, the phonons' mean energy is 40 meV, and so the Huang–Rhys factor is 17. That makes the band 0.39 eV wide at half its height in the cold, and 0.48 eV at 300 K. The two states' parabolas cross 0.44 eV up, which is the classical barrier to capture without light. Any error in HSE06's gap passes into these energies. Stiff modes rule the phonons' mean energy, so the Huang–Rhys factor is a lower bound. This hybrid's light, as it's calculated here, wasn't checked against measurement.", "HSE06 often makes so wide a gap too narrow, by a few tenths of an eV or, in the widest, by over 2 eV, so levels may lie further from one edge or both than is given, and one just inside the true gap may be missed."], "on DD-RSH-CAM": ["Our DFT code then relaxed the perfect cell and seven of the defect's structures in DD-RSH-CAM, on the same lattice. The perfect cell's atoms hardly moved. The valence-band top is the perfect cell's highest level, moved by DD-RSH-CAM's step from its k-point to the true top, and the gap of 4.1 eV is DD-RSH-CAM's by our DFT code. DD-RSH-CAM's share of exact exchange falls from 100% at short range to 18% at long range, which is the inverse of the crystal's electronic permittivity, and is half way between at 0.4 Å.", "At each structure's end our DFT code searched for a lower electronic state, with the net spin free. The atoms were held in that search, so it can miss a state that is lower only once they have moved. For the states that count it found none more than 0.03 eV lower.", "With r²SCAN, VASP also relaxed the states that are stable or nearly so in a larger supercell, of 128 atoms whose images lie 15.2 Å apart, and corrected them likewise. That changed their energies by +0.01 eV at +2, −0.04 eV at +1 and −0.05 eV at 0. DD-RSH-CAM wasn't run in that cell, and its energies at those charges are given the same changes. Any other charge takes the change of the nearest one that was repeated.", "As the Fermi level rises through the gap, the defect's charge goes from +2 to +1, then 0. (+2/+1) lies 2.14 eV above the valence-band top and 1.95 eV below the conduction-band bottom. (+1/0) lies 2.30 eV above the valence-band top and 1.80 eV below the conduction-band bottom. No negative state was found to be stable in the gap (though the crossing (0/−1) lies only 0.07 eV inside the conduction band).", "Counting from the valence-band top, the study from r²SCAN's energies, in HSE06's gap of 3.4 eV, has (+2/+1) at 1.49 eV; (+1/0) at 1.85 eV. That puts (+2/+1) 1.89 eV and (+1/0) 1.52 eV below HSE06's conduction-band bottom.", "At a charge of +2, it has 4 S at 2.39 Å, where Zn had 4 S at 2.33 Å. At a charge of +1, with one unpaired electron and 86% of the atoms' spin on one Sn and four S, it has 4 S at 2.50 to 2.53 Å, where Zn had 4 S at 2.33 Å. At a charge of 0, it has 4 S at 2.60 to 2.69 Å, where Zn had 4 S at 2.33 Å, and lies 0.7 Å off the site.", "At a charge of −2 it can rearrange, but the best such structure that was found misses being stable by 0.20 eV where it comes nearest: it has 4 S at 2.53 to 2.90 Å and 2 Zn at 2.66 Å, where Zn had 4 S at 2.33 Å, and lies 0.9 Å off the site, and one S atom has moved 1.1 Å away from the defect's site.", "The defect's own relaxation in DD-RSH-CAM gained 0.00 eV at +2, 0.03 eV at +1, 0.05 eV at 0, 0.03 eV at −1, 0.05 eV at −2, 0.09 eV at −3 and 0.09 eV at −4.", "At a charge of +1 the defect can capture a hole from the valence-band top, which frees 2.14 eV. The atoms then move, by 2.3 amu^½ Å in mass-weighted distance, and give 0.71 eV to phonons, so the emission peaks at 1.44 eV. Of that relaxation, 0.14 eV is the correction for the cell's size, mostly for the ions' polarisation beyond it. The motion and its forces are only those within the cell. By the forces that set off that motion, the phonons' mean energy is 37 meV, and so the Huang–Rhys factor is 19. That makes the band 0.38 eV wide at half its height in the cold, and 0.49 eV at 300 K. The two states' parabolas cross 0.73 eV up, which is the classical barrier to capture without light. Any error in DD-RSH-CAM's gap passes into these energies. Stiff modes rule the phonons' mean energy, so the Huang–Rhys factor is a lower bound. This hybrid's light, as it's calculated here, wasn't checked against measurement.", "The charge +1 is stable by only 0.08 eV, which is within this method's error, so it may not be stable at all."]}, "run_times": ["HSE06 single point, with a search for lower states, in our DFT code, 2 runs (54 atoms): 116 to 163 s each on 8 vCPUs (AMD EPYC, Intel Xeon).", "HSE06 relaxation, with a search for lower states, in our DFT code, 8 runs (54 atoms): 53 to 272 s each on 8 vCPUs (AMD EPYC, Intel Xeon).", "HSE06 band edges of the host in our DFT code (2 atoms): 4 s on 16 vCPUs (AMD EPYC).", "DD-RSH-CAM single point, with a search for lower states, in our DFT code, 2 runs (54 atoms): 89 to 165 s each on 8 vCPUs (AMD EPYC, Intel Xeon).", "DD-RSH-CAM relaxation, with a search for lower states, in our DFT code, 8 runs (54 atoms): 70 to 1,294 s each on 8 vCPUs (AMD EPYC, Intel Xeon).", "DD-RSH-CAM band edges of the host in our DFT code (2 atoms): 7 s on 16 vCPUs (AMD EPYC).", "HSE06 single point of a reference in our DFT code, 2 runs (2 atoms): 12 to 15 s each on 8 vCPUs (AMD EPYC).", "r²SCAN single point, with a search for lower states, in our DFT code, 4 runs (54 atoms): 27 to 119 s each on 8 vCPUs (AMD EPYC, Intel Xeon).", "r²SCAN single point of a reference in our DFT code, 2 runs (2 atoms): 3 to 5 s each on 8 vCPUs (AMD EPYC).", "G₀W₀ of the host in our DFT code (2 atoms): 7 s on 16 vCPUs (AMD EPYC).", "G₀W₀ of a doped supercell in our DFT code, 2 runs (54 atoms): 49 to 107 s each on 16 vCPUs (AMD EPYC, Intel Xeon)."]}